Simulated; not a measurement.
{"formula": "Mg3PN", "space_group": "P4/mbm", "property": "phonon spectrum", "method": {"name": "harmonic phonons by finite displacements in r²SCAN", "program": "Our DFT code for the forces and phonopy 4.13 for the interpolation, with our own scripts for the force constants and sums", "known_error": "In our tests of r²SCAN, 11 of 136 crystals with a measured structure had an imaginary mode, and in 7 crystals whose lowest mode was at 20i to 73i cm⁻¹, VASP's lay within 9 cm⁻¹ of it."}, "notes": ["The force constants are from frozen waves at 10 distinct wavevectors, on a superlattice that is at least 16 Å across.", "The LO–TO splitting is from Born charges and ε∞ found by perturbation theory in our DFT code with r²SCAN.", "The optical frequencies at Γ are without the shift of the longitudinal modes.", "The zone's boundary is listed only where a wave doubles the cell.", "The dispersion's lines are in the reciprocal axes of the conventional cell, and run from Γ up to the wave that doubles the primitive cell. A point with * is interpolated, which is least sure for the lowest branches, and can make a real mode imaginary. At ζ = 0 the longitudinal modes have their shift for that direction.", "A negative frequency is an imaginary one.", "The remaining notes are on the crystal's structure and ground state.", "The gap in r²SCAN is typically 20 to 30% too narrow, by our tests."], "caution": "Some of these results are doubtful; see the notes after them.", "structure": {"cell": {"a": 5.858, "c": 4.184}, "sites": [["Mg", "2a", 0, 0, 0], ["Mg", "4h", 0.2059, 0.7059, 0.5], ["P", "2d", 0, 0.5, 0], ["N", "2b", 0, 0, 0.5]], "relaxed_in": "r²SCAN", "starting_structure": "a calculated one from the Open Quantum Materials Database"}, "values": {"has_imaginary_modes": true, "most_imaginary_frequency_cm-1": -62, "most_imaginary_at": "Z", "highest_frequency_cm-1": 652, "optical_frequencies_at_gamma_cm-1": [129, 129, 129, 131, 154, 154, 170, 170, 224, 224, 237, 260, 260, 260, 283, 338, 339, 339, 342, 394, 478, 513, 513, 557, 557, 579, 581], "highest_longitudinal_frequency_at_gamma_cm-1": 652, "frequencies_at_zone_boundary_cm-1": {"Z": [-62, -62, 83, 147, 147, 154, 154, 185, 185, 216, 258, 258, 270, 282, 285, 285, 296, 297, 337, 339, 339, 346, 426, 504, 531, 531, 545, 563, 563, 615], "A": [26, 26, 124, 124, 177, 177, 200, 200, 202, 202, 217, 217, 248, 248, 273, 273, 277, 277, 345, 345, 388, 388, 494, 494, 513, 513, 526, 526, 555, 555], "R": [85, 85, 109, 109, 126, 126, 161, 161, 241, 241, 251, 251, 265, 265, 270, 270, 321, 321, 330, 330, 339, 339, 446, 446, 547, 547, 548, 548, 558, 558], "X": [115, 115, 133, 133, 156, 156, 160, 160, 183, 183, 186, 186, 249, 249, 256, 256, 314, 314, 332, 332, 339, 339, 406, 406, 537, 537, 583, 583, 599, 599], "M": [126, 126, 156, 156, 164, 164, 171, 171, 192, 192, 200, 200, 259, 259, 277, 277, 279, 279, 335, 335, 342, 342, 408, 408, 563, 563, 587, 587, 604, 604]}, "dispersion_cm-1": {"(ζ, 0, 0)": {"ζ = 0": [0, 0, 0, 129, 129, 131, 144, 154, 165, 170, 222, 223, 223, 237, 260, 260, 283, 293, 338, 339, 342, 370, 394, 478, 513, 513, 557, 579, 581, 632], "ζ = 1/4*": [69, 78, 111, 127, 140, 145, 153, 163, 171, 176, 198, 207, 218, 247, 260, 265, 297, 307, 339, 341, 341, 360, 378, 451, 521, 549, 555, 581, 582, 627], "ζ = 1/2": [115, 115, 133, 133, 156, 156, 160, 160, 183, 183, 186, 186, 249, 249, 256, 256, 314, 314, 332, 332, 339, 339, 406, 406, 537, 537, 583, 583, 599, 599]}, "(ζ, ζ, 0)": {"ζ = 0": [0, 0, 0, 129, 129, 131, 144, 154, 165, 170, 222, 223, 223, 237, 260, 260, 283, 293, 338, 339, 342, 370, 394, 478, 513, 513, 557, 579, 581, 632], "ζ = 1/4": [95, 104, 138, 143, 147, 151, 158, 176, 177, 182, 183, 199, 224, 251, 260, 266, 307, 320, 336, 337, 338, 342, 382, 435, 544, 560, 561, 583, 584, 623], "ζ = 1/2": [126, 126, 156, 156, 164, 164, 171, 171, 192, 192, 200, 200, 259, 259, 277, 277, 279, 279, 335, 335, 342, 342, 408, 408, 563, 563, 587, 587, 604, 604]}, "(0, 0, ζ)": {"ζ = 0": [0, 0, 0, 129, 129, 129, 131, 154, 154, 170, 170, 223, 223, 260, 260, 260, 283, 316, 338, 339, 339, 384, 394, 478, 513, 513, 557, 557, 579, 652], "ζ = 1/4*": [85, 85, 101, 101, 101, 150, 150, 173, 173, 173, 176, 258, 258, 268, 268, 268, 325, 336, 336, 337, 338, 339, 388, 464, 521, 521, 558, 558, 582, 632], "ζ = 1/2": [-62, -62, 83, 147, 147, 154, 154, 185, 185, 216, 258, 258, 270, 282, 285, 285, 296, 297, 337, 339, 339, 346, 426, 504, 531, 531, 545, 563, 563, 615]}}, "density_of_states": {"bin_width_cm-1": 40, "percent_of_modes": [0, 2, 6, 14, 8, 7, 15, 6, 14, 1, 3, 2, 0, 11, 7, 2, 0], "percent_imaginary": 0.4}, "mean_frequency_cm-1": null, "zero_point_energy_meV_per_atom": null, "vibrational_entropy_J_per_K_mol_atoms": null, "isochoric_heat_capacity_J_per_K_mol_atoms": null}, "ground_state": {"method": "r²SCAN", "program": "our DFT code", "energy_above_hull_meV_per_atom": 0, "magnetic_order": "none"}, "notes_on_the_results": {"notes": ["There are imaginary modes at 2 of the 10 wavevectors that were calculated. The lowest calculated mode is 62i cm⁻¹ at Z. It has 93% of its kinetic energy on Mg. Mg moves furthest. So the crystal would distort at 0 K, unless zero-point motion prevents it. Heat can make such a structure stable, which harmonic phonons can't show.", "The sums over the modes don't count as values, since they need every mode to be real. With every imaginary mode, which is 0.4% of all, taken as a real one of the same size, the sums over the zone give a mean frequency of 305 cm⁻¹, a zero-point energy of 56.6 meV per atom, and at 298 K an entropy of 21.7 and a heat capacity of 20.4 J/(K·mol of atoms). The lowest gap in the spectrum runs from 504 to 513 cm⁻¹."]}, "run_times": {"this_property": ["Our DFT code, r²SCAN single point (10 atoms, 256 k-points): 10 s on 4 vCPUs (AMD EPYC).", "Our DFT code, r²SCAN single point, 52 runs: from 10 s (10 atoms, 256 k-points) to 91 s (40 atoms, 64 k-points) on 16 vCPUs, summing to 28 min.", "Our DFT code, r²SCAN DFPT permittivity and Born charges with their ground state (10 atoms, 175 k-points, further k-points of its own for the field's response): 13 s on 16 vCPUs (AMD EPYC).", "phonopy, phonon spectrum and thermal properties from given force constants (10 atoms): 3 s on 4 vCPUs (AMD EPYC).", "phonopy, phonon density of states from given force constants (10 atoms): 3 s on 4 vCPUs (AMD EPYC).", "phonopy, phonon dispersion from given force constants (10 atoms): 1 s on 4 vCPUs (Intel Xeon).", "Together these used 7.7 vCPU-hours."]}}